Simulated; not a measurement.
{"title": "Infrared bands before and after a step. Inhibitor's displacement, on α-cristobalite SiO₂(101) with 4.9 single silanols per nm²: first SiMe₃(NMe₂) binds at O–H and loses NMe₂ as HNMe₂; and in this step ZrCp(NMe₂)₃ displaces the grafted silyl group, which leaves with NMe₂", "sort": "inhibitor's displacement", "process": "Steps of this sort occur in area-selective deposition. These molecules and this surface are one of many combinations that were calculated for comparison, and need not be a working process.", "equation": "O–SiMe₃* + ZrCp(NMe₂)₃ → O–Zr(C₅H₅)(NMe₂)₂* + SiMe₃(NMe₂)", "notation": "A star marks what is bound to the surface. The atoms before a grafted atom count the surface's hydrogens that its ligands have taken, and it may be bonded to more. Me is methyl, NMe₂ is dimethylamido and Cp is cyclopentadienyl.", "surface": "α-cristobalite SiO₂(101) with 4.9 single silanols per nm², carrying the product of O–H* + SiMe₃(NMe₂) → O–SiMe₃* + HNMe₂. Its Si atom is bonded to one O of the face's own", "molecules": ["SiMe₃(NMe₂), (dimethylamino)trimethylsilane (DMATMS)", "ZrCp(NMe₂)₃, (cyclopentadienyl)tris(dimethylamido)zirconium"], "series": [{"series": "on α-cristobalite SiO₂(101) with 4.9 single silanols per nm²: first SiMe₃(NMe₂) binds at O–H and loses NMe₂ as HNMe₂; and in this step a precursor of Zr displaces the grafted silyl group, which leaves with NMe₂", "what_changes": "the rest of the precursor", "here": "ZrCp(NMe₂)₃"}], "method": {"structures": "The slab was cut from the bulk crystal, with two sheets of tetrahedra. Its lowest layers are held at the bulk's places, and their cut bonds are capped with H. Its top was annealed with the learned potential PET-MAD-S 1.6, and r²SCAN+rVV10 then chose among several forms. The cell has r²SCAN+rVV10's own lattice constants. A learned potential (or in a few steps a rule) proposed the step's product, and r²SCAN+rVV10 in our DFT code relaxed it and the surface before the step. Lower forms may exist. The periodic cell is 12.86 by 12.86 Å at 99°, with about 10 Å of vacuum along z. For this record each method relaxed all but the 40 held atoms again, in that same cell, by our quasi-Newton optimiser on VASP's forces, to 0.015 eV/Å unless a doubt says otherwise.", "dft": "Plane-wave PAW DFT in VASP 6.6.1, with a cutoff of 520 eV, the Γ point alone, Gaussian smearing of 0.01 eV, a dipole correction, and no spin unless a note says so. A value is r²SCAN+rVV10's unless it names another method.", "vibrations": "Each method's force constants are from central differences of its forces, at ±0.03 Å, or ±0.015 Å for an H on C, N, O, F or another H. Only the atoms whose positions are listed move: the added and the reacting groups, some other groups whose bond to H the step stretches, shortens or turns, and some of the atoms that hold them. The others are held in place, and atoms that a translation of the slab relates share their constants.", "bands": "A band gathers nearby modes with one assignment, and gives their summed intensity and their mean wavenumber, weighted by the intensities of r²SCAN+rVV10's modes. Another method's modes, and those with every moving H replaced by D, are matched by overlap, and left out where that is poor. Modes under 300 cm⁻¹ aren't given, nor the slab's own, nor most that are dark because like groups move out of phase. A band's coupling is the kinetic energy that the held neighbours would have as free masses, as a share of its own. It's stated from 4%, where the band is less sure, and the band is left out from 8%, or from 30% for a ligand's own motion. Some that are given still lie among the slab's own phonons, and would mix with them.", "assignments": "Our code makes the assignments, by each bond's share of the potential energy and the bends' kinetic energies. Shares are rough for bends, and for bonds in a ring or a bridge, so a name with a share under half is unsure too. “On” lists a group's bonded neighbours, and a dash says nothing of a bond's order. Symmetric and antisymmetric compare a bridge's bonds to like atoms, and otherwise the like bonds of the atom that is named first. A skeletal bend changes the directions of the named atom's bonds to heavy atoms. Its share is scaled down above 1100 cm⁻¹, where such motion is mostly recoil. A group is called hydrogen-bonded if its H points towards a C, N, O or F within 2.2 Å, and weakly so within 2.6 Å. Those limits are 2.3 and 2.9 Å for a heavier chalcogen or halogen, and 1.8 and 2.05 Å for a hydride. A force constant is the Cartesian one between the bond's two atoms, along the bond, and not a valence one.", "intensities": "An intensity is the usual double-harmonic one, per mole of cells, for only the named directions of the field. The normal one is from the slope of the whole cell's dipole, so it includes the slab's screening, and is that for a field in the vacuum. That slope is found from the forces in fields of ±0.1 V/Å in PBEsol, and otherwise from the displacements. The in-plane one sums both directions, from PBEsol's Born charges by perturbation theory, with no dipole correction. These are rough on so few k-points, and what their sum misses zero by is taken off the slab's own heavy atoms. No in-plane one is given for a structure with spin, a gap under 0.5 eV or Born charges that failed our checks, where a band that looks weak may be strong for a field along the surface.", "anharmonicity": "“With anharmonicity” is an estimate for stretches of H, which takes each bond as a Morse oscillator whose exponent is from DFT's forces at ±0.06 Å, with one exponent for all of a carbon's H. It's rough for hydrogen-bonded groups."}, "known_errors": ["Against 27 measured bands of groups on oxides and nitrides, mostly as powders or films, r²SCAN+rVV10's wavenumbers (with anharmonicity for stretches of H, and otherwise harmonic) are a median 1.5% off, or 27 cm⁻¹, with 11 too high. 25 are within 6%, and the worst is 9% off. Of 24 differences of 20 cm⁻¹ or more between like bands, 19 have the right sign, and their median error is 60%. 2 more measured bands couldn't be matched with a calculated one. 1 hadn't finished, and couldn't turn the verdict. That missed our marks, which were a median of 2.5%, nine in ten within 6%, four signs in five, and differences to 50%.", "Intensities weren't checked on surfaces. In 21 measured bands of 8 small gases, r²SCAN+rVV10's are a median 18% off, and lie between 0.7 and 1.6 times the measured ones, which are themselves unsure by 10 to 20%.", "On 10 structures, letting one more shell of atoms move moved the bands above 1200 cm⁻¹ by a median of under 0.1% (at most 0.9%), and moved or split the lower ones by a median 0.7% (at most 7.4%). The former's intensities of over 10 km/mol changed by a median of under 1% (at most 87%).", "On 10 structures, a cutoff of 800 eV with finer grids (or on a metal a finer k-mesh and semicore shells) moved the bands above 1200 cm⁻¹ by a median 0.4% (at most 0.9%), and moved or split the lower ones by a median 0.2% (at most 2.1%). The former's intensities of over 10 km/mol changed by a median 3% (at most 25%).", "Wavenumbers are unscaled, and are for this one structure at rest, with its periodic images moving in phase. Overtones, Fermi resonances, line widths, temperature, other conformers and sites, and coupling to groups that are held are all left out."], "before_the_step": {"moving_atoms": "Si₄C₃H₁₁O₃", "modes_given": "33 of 63", "bands": [{"assignment": "O–H stretch of OH on Si", "at": "O105", "modes": 1, "harmonic_per_cm": {"r²SCAN+rVV10": 3783, "rev-vdW-DF2": 3653, "PBEsol": 3652}, "with_anharmonicity_per_cm": 3595, "harmonic_with_D_per_cm": 2755, "bond_Å": {"r²SCAN+rVV10": 0.963, "rev-vdW-DF2": 0.974, "PBEsol": 0.975}, "force_constant_eV_per_Å2": 48.9}, {"assignment": "O–H stretch of weakly hydrogen-bonded OH on Si", "at": "O100", "modes": 1, "harmonic_per_cm": {"r²SCAN+rVV10": 3695, "rev-vdW-DF2": 3535, "PBEsol": 3491}, "with_anharmonicity_per_cm": 3497, "harmonic_with_D_per_cm": 2691, "bond_Å": {"r²SCAN+rVV10": 0.968, "rev-vdW-DF2": 0.981, "PBEsol": 0.985}, "force_constant_eV_per_Å2": 47.1, "hydrogen_bond": "2.30 Å from H to O"}, {"assignment": "antisymmetric C–H stretch of CH₃ on Si", "at": "C113 C117 C121", "modes": 6, "harmonic_per_cm": {"r²SCAN+rVV10": 3094, "rev-vdW-DF2": 3010, "PBEsol": 3036}, "range_per_cm": [3089, 3098], "by_field_per_cm": {"normal": 3097, "in_plane": 3091}, "with_anharmonicity_per_cm": 2968, "harmonic_with_D_per_cm": 2288, "normal_intensity_km_per_mol": {"r²SCAN+rVV10": 17, "rev-vdW-DF2": 14, "PBEsol": 7.7}, "in_plane_intensity_km_per_mol": {"PBEsol": 15}, "bond_Å": {"r²SCAN+rVV10": 1.095, "rev-vdW-DF2": 1.103, "PBEsol": 1.104}, "force_constant_eV_per_Å2": 30.0}, {"assignment": "symmetric C–H stretch of CH₃ on Si", "at": "C113 C117 C121", "modes": 3, "harmonic_per_cm": {"r²SCAN+rVV10": 3008, "rev-vdW-DF2": 2931, "PBEsol": 2945}, "with_anharmonicity_per_cm": 2882, "harmonic_with_D_per_cm": 2162, "normal_intensity_km_per_mol": {"r²SCAN+rVV10": 2.2, "rev-vdW-DF2": 2.5, "PBEsol": 1.6}, "in_plane_intensity_km_per_mol": {"PBEsol": 6.8}, "bond_Å": {"r²SCAN+rVV10": 1.095, "rev-vdW-DF2": 1.103, "PBEsol": 1.104}, "force_constant_eV_per_Å2": 30.0}, {"assignment": "antisymmetric deformation of CH₃ on Si", "at": "C113 C117 C121", "modes": 6, "harmonic_per_cm": {"r²SCAN+rVV10": 1455, "rev-vdW-DF2": 1414, "PBEsol": 1388}, "range_per_cm": [1434, 1465], "by_field_per_cm": {"normal": 1460, "in_plane": 1449}, "harmonic_with_D_per_cm": 1049, "in_plane_intensity_km_per_mol": {"PBEsol": 6.0}}, {"assignment": "umbrella of CH₃ on Si", "at": "C113 C117 C121", "modes": 3, "harmonic_per_cm": {"r²SCAN+rVV10": 1272, "rev-vdW-DF2": 1243, "PBEsol": 1216}, "range_per_cm": [1268, 1279], "harmonic_with_D_per_cm": 1013, "normal_intensity_km_per_mol": {"r²SCAN+rVV10": 19, "rev-vdW-DF2": 17, "PBEsol": 21}, "in_plane_intensity_km_per_mol": {"PBEsol": 97}}, {"assignment": "antisymmetric Si–O stretch of O on two Si", "at": "O98", "modes": 1, "harmonic_per_cm": {"r²SCAN+rVV10": 1084, "rev-vdW-DF2": 1041, "PBEsol": 1055}, "harmonic_with_D_per_cm": 1084, "bond_Å": {"r²SCAN+rVV10": 1.626, "rev-vdW-DF2": 1.64, "PBEsol": 1.637}, "force_constant_eV_per_Å2": 25.6}, {"assignment": "bend of OH on Si", "at": "O100", "share_percent": 63, "mixed_with": "Si–O stretch of OH on Si (19%); motion of the slab's own bonds (17%)", "modes": 1, "harmonic_per_cm": {"r²SCAN+rVV10": 980, "rev-vdW-DF2": 974, "PBEsol": 988}, "normal_intensity_km_per_mol": {"r²SCAN+rVV10": 1.2, "rev-vdW-DF2": 4.7, "PBEsol": 5.2}}, {"assignment": "Si–O stretch of OH on Si", "at": "O105", "share_percent": 51, "mixed_with": "bend of OH on Si (26%); motion of the slab's own bonds (23%)", "modes": 1, "harmonic_per_cm": {"r²SCAN+rVV10": 952, "rev-vdW-DF2": 928, "PBEsol": 928}, "bond_Å": {"r²SCAN+rVV10": 1.63, "rev-vdW-DF2": 1.645, "PBEsol": 1.643}, "force_constant_eV_per_Å2": 26.3}, {"assignment": "Si–O stretch of OH on Si", "at": "O100 O105", "share_percent": 55, "mixed_with": "bend of OH on Si (22%); motion of the slab's own bonds (17%)", "modes": 2, "harmonic_per_cm": {"r²SCAN+rVV10": 902, "rev-vdW-DF2": 876, "PBEsol": 884}, "range_per_cm": [892, 910], "by_field_per_cm": {"normal": 907, "in_plane": 897}, "bond_Å": {"r²SCAN+rVV10": 1.631, "rev-vdW-DF2": 1.645, "PBEsol": 1.643}, "force_constant_eV_per_Å2": 26.1}, {"assignment": "rock of CH₃ on Si", "at": "C113 C117 C121", "share_percent": 71, "modes": 3, "harmonic_per_cm": {"r²SCAN+rVV10": 858, "rev-vdW-DF2": 841, "PBEsol": 831}, "range_per_cm": [852, 875], "by_field_per_cm": {"normal": 873, "in_plane": 857}}, {"assignment": "rock of CH₃ on Si", "at": "C113 C117 C121", "share_percent": 58, "mixed_with": "antisymmetric Si–C stretch of CH₃ on Si (28%)", "modes": 2, "harmonic_per_cm": {"r²SCAN+rVV10": 762, "rev-vdW-DF2": 747, "PBEsol": 739}, "range_per_cm": [758, 767], "harmonic_with_D_per_cm": 621, "normal_intensity_km_per_mol": {"r²SCAN+rVV10": 0.1, "rev-vdW-DF2": 0.2, "PBEsol": 0.1}}, {"assignment": "rock of CH₃ on Si", "at": "C113 C117 C121", "share_percent": 51, "mixed_with": "antisymmetric Si–C stretch of CH₃ on Si (23%); motion of the slab's own bonds (19%)", "coupling_percent": 21, "modes": 2, "harmonic_per_cm": {"r²SCAN+rVV10": 665, "rev-vdW-DF2": 659, "PBEsol": 641}, "range_per_cm": [665, 694], "harmonic_with_D_per_cm": 501, "normal_intensity_km_per_mol": {"r²SCAN+rVV10": 1.8, "rev-vdW-DF2": 0.2, "PBEsol": 0.1}}, {"assignment": "symmetric Si–C stretch of CH₃ on Si", "at": "C113 C117 C121", "share_percent": 72, "mixed_with": "symmetric Si–O stretch of O on two Si (16%)", "coupling_percent": 10, "modes": 1, "harmonic_per_cm": {"r²SCAN+rVV10": 600, "rev-vdW-DF2": 579, "PBEsol": 586}, "harmonic_with_D_per_cm": 545, "bond_Å": {"r²SCAN+rVV10": 1.86, "rev-vdW-DF2": 1.871, "PBEsol": 1.864}, "force_constant_eV_per_Å2": 15.3}], "strongest_left_out_for_their_coupling": ["torsion of OH on Si", "antisymmetric Si–C stretch of CH₃ on Si", "symmetric Si–O stretch of O on two Si", "skeletal bend at Si on three C and O"], "positions_Å": "Si74 1.16 10.62 11.11; Si76 -2.47 13.78 11.14; Si82 1.31 15.45 11.51; O98 1.26 11.29 12.57; O100 -2.22 14.45 12.60; H103 -1.30 14.43 12.91; O105 0.97 14.76 12.94; H109 1.53 14.02 13.22; Si112 1.07 10.85 14.17; C113 1.94 12.16 15.15; H114 2.95 12.33 14.76; H115 1.40 13.11 15.16; H116 2.05 11.86 16.20; C117 -0.76 10.81 14.53; H118 -0.95 10.60 15.59; H119 -1.26 10.04 13.94; H120 -1.23 11.77 14.29; C121 1.83 9.18 14.43; H122 1.31 8.40 13.87; H123 1.79 8.90 15.49; H124 2.88 9.15 14.13"}, "after_the_step": {"moving_atoms": "ZrSi₃C₉H₁₉N₂O₃", "modes_given": "71 of 111", "bands": [{"assignment": "O–H stretch of hydrogen-bonded OH on Si", "at": "O100", "modes": 1, "harmonic_per_cm": {"r²SCAN+rVV10": 3532, "rev-vdW-DF2": 3341}, "with_anharmonicity_per_cm": 3309, "harmonic_with_D_per_cm": 2574, "bond_Å": {"r²SCAN+rVV10": 0.977, "rev-vdW-DF2": 0.991}, "force_constant_eV_per_Å2": 43.3, "hydrogen_bond": "2.04 Å from H to O"}, {"assignment": "C–H stretch of CH on two C and Zr", "at": "C126 C127 C128 C129 C130", "modes": 5, "harmonic_per_cm": {"r²SCAN+rVV10": 3228, "rev-vdW-DF2": 3146}, "range_per_cm": [3200, 3231], "with_anharmonicity_per_cm": 3103, "harmonic_with_D_per_cm": 2401, "normal_intensity_km_per_mol": {"r²SCAN+rVV10": 4.7, "rev-vdW-DF2": 4.4}, "bond_Å": {"r²SCAN+rVV10": 1.081, "rev-vdW-DF2": 1.09}, "force_constant_eV_per_Å2": 33.6}, {"assignment": "antisymmetric C–H stretch of CH₃ on N", "at": "C138 C154 C156", "modes": 3, "harmonic_per_cm": {"r²SCAN+rVV10": 3104, "rev-vdW-DF2": 3026}, "range_per_cm": [3080, 3107], "with_anharmonicity_per_cm": 2969, "harmonic_with_D_per_cm": 2295, "normal_intensity_km_per_mol": {"r²SCAN+rVV10": 5.2, "rev-vdW-DF2": 4.9}, "bond_Å": {"r²SCAN+rVV10": 1.093, "rev-vdW-DF2": 1.101}, "force_constant_eV_per_Å2": 29.8}, {"assignment": "antisymmetric C–H stretch of CH₃ on N", "at": "C136 C138 C154 C156", "modes": 5, "harmonic_per_cm": {"r²SCAN+rVV10": 2993, "rev-vdW-DF2": 2909}, "range_per_cm": [2990, 3024], "with_anharmonicity_per_cm": 2859, "harmonic_with_D_per_cm": 2217, "normal_intensity_km_per_mol": {"r²SCAN+rVV10": 50, "rev-vdW-DF2": 43}, "bond_Å": {"r²SCAN+rVV10": 1.1, "rev-vdW-DF2": 1.109}, "force_constant_eV_per_Å2": 27.8}, {"assignment": "symmetric C–H stretch of CH₃ on N", "at": "C136 C138 C154 C156", "modes": 4, "harmonic_per_cm": {"r²SCAN+rVV10": 2951, "rev-vdW-DF2": 2872}, "range_per_cm": [2944, 2952], "with_anharmonicity_per_cm": 2816, "harmonic_with_D_per_cm": 2120, "normal_intensity_km_per_mol": {"r²SCAN+rVV10": 36, "rev-vdW-DF2": 39}, "bond_Å": {"r²SCAN+rVV10": 1.1, "rev-vdW-DF2": 1.109}, "force_constant_eV_per_Å2": 27.8}, {"assignment": "O–H stretch of hydrogen-bonded OH on Si", "at": "O105", "modes": 1, "harmonic_per_cm": {"r²SCAN+rVV10": 2574, "rev-vdW-DF2": 2393}, "harmonic_with_D_per_cm": 1899, "bond_Å": {"r²SCAN+rVV10": 1.024, "rev-vdW-DF2": 1.041}, "force_constant_eV_per_Å2": 24.9, "hydrogen_bond": "1.65 Å from H to N"}, {"assignment": "antisymmetric deformation of CH₃ on N", "at": "C136 C138 C154 C156", "modes": 8, "harmonic_per_cm": {"r²SCAN+rVV10": 1483, "rev-vdW-DF2": 1440}, "range_per_cm": [1433, 1519], "harmonic_with_D_per_cm": 1064, "normal_intensity_km_per_mol": {"r²SCAN+rVV10": 18, "rev-vdW-DF2": 16}}, {"assignment": "bend of CH on two C and Zr", "at": "C126 C127 C128 C129 C130", "share_percent": 48, "mixed_with": "C–C stretch of CH on two C and Zr (28%)", "modes": 2, "harmonic_per_cm": {"r²SCAN+rVV10": 1468, "rev-vdW-DF2": 1428}, "range_per_cm": [1463, 1469], "normal_intensity_km_per_mol": {"r²SCAN+rVV10": 2.8, "rev-vdW-DF2": 3.2}}, {"assignment": "umbrella of CH₃ on N", "at": "C136 C138 C154 C156", "modes": 4, "harmonic_per_cm": {"r²SCAN+rVV10": 1440, "rev-vdW-DF2": 1400}, "range_per_cm": [1426, 1459], "harmonic_with_D_per_cm": 1078, "normal_intensity_km_per_mol": {"r²SCAN+rVV10": 0.5, "rev-vdW-DF2": 1.5}}, {"assignment": "C–C stretch of CH on two C and Zr", "at": "C127 C128 C129 C130", "share_percent": 71, "modes": 2, "harmonic_per_cm": {"r²SCAN+rVV10": 1392, "rev-vdW-DF2": 1363}, "range_per_cm": [1390, 1395], "harmonic_with_D_per_cm": 1362, "normal_intensity_km_per_mol": {"r²SCAN+rVV10": 0.1, "rev-vdW-DF2": 0.1}, "bond_Å": {"r²SCAN+rVV10": 1.416, "rev-vdW-DF2": 1.421}, "force_constant_eV_per_Å2": 29.0}, {"assignment": "bend of CH on two C and Zr", "at": "C126 C127 C128 C129 C130", "modes": 1, "harmonic_per_cm": {"r²SCAN+rVV10": 1288, "rev-vdW-DF2": 1253}, "harmonic_with_D_per_cm": 1009, "normal_intensity_km_per_mol": {"r²SCAN+rVV10": 0.0, "rev-vdW-DF2": 0.0}}, {"assignment": "rock of CH₃ on N", "at": "C136 C138 C154 C156", "share_percent": 65, "mixed_with": "antisymmetric deformation of CH₃ on N (16%)", "modes": 2, "harmonic_per_cm": {"r²SCAN+rVV10": 1263, "rev-vdW-DF2": 1223}, "range_per_cm": [1257, 1280], "normal_intensity_km_per_mol": {"r²SCAN+rVV10": 2.2, "rev-vdW-DF2": 2.9}}, {"assignment": "bend of OH on Si", "at": "O105", "share_percent": 50, "mixed_with": "rock of CH₃ on N (21%); antisymmetric N–C stretch of CH₃ on N (16%)", "modes": 1, "harmonic_per_cm": {"r²SCAN+rVV10": 1190, "rev-vdW-DF2": 1182}}, {"assignment": "antisymmetric N–C stretch of CH₃ on N", "at": "C136 C138", "share_percent": 69, "mixed_with": "rock of CH₃ on N (16%)", "modes": 1, "harmonic_per_cm": {"r²SCAN+rVV10": 1181, "rev-vdW-DF2": 1153}, "bond_Å": {"r²SCAN+rVV10": 1.448, "rev-vdW-DF2": 1.453}, "force_constant_eV_per_Å2": 20.2}, {"assignment": "rock of CH₃ on N", "at": "C136 C138 C154 C156", "modes": 2, "harmonic_per_cm": {"r²SCAN+rVV10": 1157, "rev-vdW-DF2": 1125}, "range_per_cm": [1142, 1158], "harmonic_with_D_per_cm": 933}, {"assignment": "C–C stretch of CH on two C and Zr", "at": "C127 C128 C129 C130", "share_percent": 64, "modes": 1, "harmonic_per_cm": {"r²SCAN+rVV10": 1148, "rev-vdW-DF2": 1125}, "harmonic_with_D_per_cm": 1089, "normal_intensity_km_per_mol": {"r²SCAN+rVV10": 0.7, "rev-vdW-DF2": 0.6}, "bond_Å": {"r²SCAN+rVV10": 1.415, "rev-vdW-DF2": 1.421}, "force_constant_eV_per_Å2": 29.0}, {"assignment": "antisymmetric N–C stretch of CH₃ on N", "at": "C154 C156", "share_percent": 50, "mixed_with": "rock of CH₃ on N (24%)", "modes": 1, "harmonic_per_cm": {"r²SCAN+rVV10": 1133, "rev-vdW-DF2": 1110}, "bond_Å": {"r²SCAN+rVV10": 1.46, "rev-vdW-DF2": 1.466}, "force_constant_eV_per_Å2": 19.1}, {"assignment": "bend of CH on two C and Zr", "at": "C126 C127 C128 C129 C130", "share_percent": 51, "mixed_with": "rock of CH₃ on N (31%)", "modes": 2, "harmonic_per_cm": {"r²SCAN+rVV10": 1093, "rev-vdW-DF2": 1064}, "range_per_cm": [1087, 1094], "normal_intensity_km_per_mol": {"r²SCAN+rVV10": 0.8, "rev-vdW-DF2": 1.1}}, {"assignment": "rock of CH₃ on N", "at": "C136 C138 C154 C156", "share_percent": 67, "modes": 4, "harmonic_per_cm": {"r²SCAN+rVV10": 1083, "rev-vdW-DF2": 1054}, "range_per_cm": [1071, 1102], "harmonic_with_D_per_cm": 827}, {"assignment": "bend of CH on two C and Zr", "at": "C126 C127 C128 C129 C130", "share_percent": 55, "mixed_with": "C–C stretch of CH on two C and Zr (32%)", "modes": 2, "harmonic_per_cm": {"r²SCAN+rVV10": 1047, "rev-vdW-DF2": 1019}, "range_per_cm": [1031, 1047], "harmonic_with_D_per_cm": 796}, {"assignment": "Si–O stretch of O on Si and Zr", "at": "O98", "share_percent": 67, "modes": 1, "harmonic_per_cm": {"r²SCAN+rVV10": 1042, "rev-vdW-DF2": 1011}, "harmonic_with_D_per_cm": 1040, "bond_Å": {"r²SCAN+rVV10": 1.597, "rev-vdW-DF2": 1.61}, "force_constant_eV_per_Å2": 27.8}, {"assignment": "bend of OH on Si", "at": "O100", "modes": 1, "harmonic_per_cm": {"r²SCAN+rVV10": 1035, "rev-vdW-DF2": 1036}, "harmonic_with_D_per_cm": 788}, {"assignment": "torsion of OH on Si", "at": "O105", "share_percent": 69, "modes": 1, "harmonic_per_cm": {"r²SCAN+rVV10": 1020, "rev-vdW-DF2": 1001}, "harmonic_with_D_per_cm": 728, "normal_intensity_km_per_mol": {"r²SCAN+rVV10": 0.1, "rev-vdW-DF2": 39}}, {"assignment": "Si–O stretch of OH on Si", "at": "O105", "modes": 1, "harmonic_per_cm": {"r²SCAN+rVV10": 975, "rev-vdW-DF2": 944}, "harmonic_with_D_per_cm": 966, "bond_Å": {"r²SCAN+rVV10": 1.609, "rev-vdW-DF2": 1.623}, "force_constant_eV_per_Å2": 27.7}, {"assignment": "symmetric N–C stretch of CH₃ on N", "at": "C136 C138 C154 C156", "modes": 2, "harmonic_per_cm": {"r²SCAN+rVV10": 939, "rev-vdW-DF2": 914}, "range_per_cm": [935, 952], "harmonic_with_D_per_cm": 828, "bond_Å": {"r²SCAN+rVV10": 1.456, "rev-vdW-DF2": 1.461}, "force_constant_eV_per_Å2": 19.3}, {"assignment": "bend of CH on two C and Zr", "at": "C126 C127 C128 C129 C130", "modes": 2, "harmonic_per_cm": {"r²SCAN+rVV10": 909, "rev-vdW-DF2": 882}, "range_per_cm": [905, 914], "harmonic_with_D_per_cm": 737, "normal_intensity_km_per_mol": {"r²SCAN+rVV10": 0.7, "rev-vdW-DF2": 0.8}}, {"assignment": "Si–O stretch of OH on Si", "at": "O100", "modes": 1, "harmonic_per_cm": {"r²SCAN+rVV10": 907, "rev-vdW-DF2": 876}, "harmonic_with_D_per_cm": 906, "bond_Å": {"r²SCAN+rVV10": 1.634, "rev-vdW-DF2": 1.648}, "force_constant_eV_per_Å2": 25.1}, {"assignment": "skeletal bend at CH on two C and Zr", "at": "C126 C127 C128 C129", "share_percent": 55, "mixed_with": "bend of CH on two C and Zr (21%); skeletal bend at Zr on five C, two N and O (19%)", "modes": 2, "harmonic_per_cm": {"r²SCAN+rVV10": 859, "rev-vdW-DF2": 834}, "normal_intensity_km_per_mol": {"r²SCAN+rVV10": 0.3, "rev-vdW-DF2": 0.4}}, {"assignment": "bend of CH on two C and Zr", "at": "C126 C127 C128 C129 C130", "modes": 3, "harmonic_per_cm": {"r²SCAN+rVV10": 810, "rev-vdW-DF2": 787}, "range_per_cm": [804, 825], "harmonic_with_D_per_cm": 629}, {"assignment": "skeletal bend at CH on two C and Zr", "at": "C126 C127 C128 C129", "modes": 2, "harmonic_per_cm": {"r²SCAN+rVV10": 628, "rev-vdW-DF2": 605}, "range_per_cm": [626, 630], "harmonic_with_D_per_cm": 548, "normal_intensity_km_per_mol": {"r²SCAN+rVV10": 0.2, "rev-vdW-DF2": 0.3}}, {"assignment": "Zr–N stretch of N on two C and Zr", "at": "N137", "share_percent": 43, "mixed_with": "rock of CH₃ on N (20%)", "modes": 1, "harmonic_per_cm": {"r²SCAN+rVV10": 547, "rev-vdW-DF2": 532}, "harmonic_with_D_per_cm": 491, "normal_intensity_km_per_mol": {"r²SCAN+rVV10": 0.3, "rev-vdW-DF2": 0.4}, "bond_Å": {"r²SCAN+rVV10": 2.025, "rev-vdW-DF2": 2.034}, "force_constant_eV_per_Å2": 17.8}, {"assignment": "Zr–N stretch of N on two C and Zr", "at": "N155", "share_percent": 39, "mixed_with": "skeletal bend at N on two C and Zr (30%)", "modes": 1, "harmonic_per_cm": {"r²SCAN+rVV10": 499, "rev-vdW-DF2": 479}, "harmonic_with_D_per_cm": 442, "normal_intensity_km_per_mol": {"r²SCAN+rVV10": 0.0, "rev-vdW-DF2": 0.0}, "bond_Å": {"r²SCAN+rVV10": 2.129, "rev-vdW-DF2": 2.145}, "force_constant_eV_per_Å2": 10.9}, {"assignment": "symmetric Zr–C stretch of CH on two C and Zr", "at": "C126 C127 C128 C129 C130", "share_percent": 48, "mixed_with": "skeletal bend at Zr on five C, two N and O (18%)", "coupling_percent": 5, "modes": 1, "harmonic_per_cm": {"r²SCAN+rVV10": 327, "rev-vdW-DF2": 319}, "harmonic_with_D_per_cm": 304, "normal_intensity_km_per_mol": {"r²SCAN+rVV10": 0.4, "rev-vdW-DF2": 2.5}, "bond_Å": {"r²SCAN+rVV10": 2.525, "rev-vdW-DF2": 2.523}, "force_constant_eV_per_Å2": 3.1}], "strongest_left_out_for_their_coupling": ["skeletal bend at N on two C and Zr", "torsion of CH₃ on N", "torsion of OH on Si"], "positions_Å": "Si74 1.18 10.61 11.18; Si76 -2.44 13.83 11.09; Si82 1.27 15.45 11.56; O98 1.31 11.21 12.65; O100 -2.18 14.57 12.53; H103 -1.24 14.65 12.78; O105 0.78 14.86 12.97; H109 1.21 14.21 13.63; Zr125 1.26 11.37 14.65; C126 1.60 10.01 16.77; C127 2.73 10.84 16.65; C128 3.44 10.45 15.50; C129 2.75 9.36 14.90; C130 1.61 9.09 15.69; H131 0.85 10.07 17.55; H132 2.99 11.66 17.32; H133 4.34 10.92 15.12; H134 3.05 8.84 14.00; H135 0.87 8.32 15.49; C136 -1.38 12.15 14.35; N137 -0.68 11.17 15.18; C138 -1.61 10.36 15.93; H139 -2.11 11.67 13.68; H140 -1.91 12.90 14.95; H141 -0.68 12.70 13.71; H142 -2.33 9.87 15.27; H143 -2.18 10.98 16.65; H144 -1.08 9.59 16.49; C154 1.08 14.21 16.00; N155 1.75 13.42 14.97; C156 3.16 13.81 14.86; H157 1.10 15.28 15.75; H158 1.55 14.08 16.98; H159 0.03 13.91 16.09; H160 3.25 14.85 14.53; H161 3.68 13.71 15.82; H162 3.67 13.18 14.13"}, "difference_spectrum": {"about": "r²SCAN+rVV10's harmonic spectrum of the moving groups alone, after the step less before, for a field along the normal, with Gaussian lines 20 cm⁻¹ wide at half height. These are its largest peaks above 1000 cm⁻¹ that come from the bands given, each as the km/mol of one line of the same height. A band that only shifts makes a loss beside a gain, though one of the two can be too low or too weak to be listed. Gases aren't included. Nor are any groups that were held, whose intensities can change by as much or more, as an adsorbate screens or turns them.", "peaks": [{"per_cm": 3783, "mostly": "O–H stretch of OH on Si"}, {"per_cm": 3695, "mostly": "O–H stretch of weakly hydrogen-bonded OH on Si"}, {"per_cm": 3532, "mostly": "O–H stretch of hydrogen-bonded OH on Si"}, {"per_cm": 3096, "loss": 13, "mostly": "antisymmetric C–H stretch of CH₃ on Si"}, {"per_cm": 2991, "gain": 45, "mostly": "antisymmetric C–H stretch of CH₃ on N"}, {"per_cm": 2951, "gain": 34, "mostly": "symmetric C–H stretch of CH₃ on N"}, {"per_cm": 2574, "mostly": "O–H stretch of hydrogen-bonded OH on Si"}, {"per_cm": 1274, "mostly": "umbrella of CH₃ on Si"}, {"per_cm": 1189, "mostly": "bend of OH on Si"}, {"per_cm": 1159, "mostly": "rock of CH₃ on N"}, {"per_cm": 1084, "mostly": "antisymmetric Si–O stretch of O on two Si"}, {"per_cm": 1043, "mostly": "Si–O stretch of O on Si and Zr"}]}, "notes": ["PBEsol gives no values after the step. It relaxed to another structure than r²SCAN+rVV10's, in which H109–N155 formed, and O105–H109 parted."], "run_times": ["r²SCAN+rVV10 relaxation in VASP, after a rough warm-up in PBEsol, 2 runs (124 to 140 atoms): 1,143 to 4,087 s each on 32 vCPUs (AMD EPYC).", "r²SCAN+rVV10 force constants and dipole derivatives by finite differences in VASP, after a rough warm-up in PBEsol, 21 runs (124 to 140 atoms): 1,273 to 9,325 s each on 32 vCPUs (AMD EPYC, Intel Xeon).", "rev-vdW-DF2 relaxation in VASP, after a rough warm-up in PBEsol, 2 runs (124 to 140 atoms): 1,620 to 2,598 s each on 16 vCPUs (AMD EPYC, Intel Xeon).", "rev-vdW-DF2 force constants and dipole derivatives by finite differences in VASP, after a rough warm-up in PBEsol, 14 runs (124 to 140 atoms): 945 to 11,948 s each on 16 vCPUs (AMD EPYC, Intel Xeon).", "PBEsol relaxation in VASP, after a rough warm-up in PBEsol, 2 runs (124 to 140 atoms): 1,532 to 3,442 s each on 16 vCPUs (AMD EPYC).", "PBEsol force constants and dipole derivatives by finite differences in VASP, after a rough warm-up in PBEsol, 14 runs (124 to 140 atoms): 412 to 4,152 s each on 16 vCPUs (AMD EPYC, Intel Xeon).", "PBEsol Born charges by perturbation theory in VASP, after a rough warm-up in PBEsol, 2 runs (124 to 140 atoms): 2,312 to 3,126 s each on 16 vCPUs (AMD EPYC, Intel Xeon).", "PBEsol forces in two fields along the normal in VASP, after a rough warm-up in PBEsol, 2 runs (124 to 140 atoms): 406 to 509 s each on 16 vCPUs (AMD EPYC)."]}